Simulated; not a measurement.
{"material": "amorphous Al₆₃Mg₂₇Hf₅Si₅ oxynitride with 29% N", "family": "amorphous high-κ oxides", "design": {"base": "Al", "second": "Hf", "second_percent": 5, "third": "Si", "third_percent": 5, "fourth": "Mg", "fourth_percent": 27, "nitrogen": 29}, "nominal_atomic_percent": {"Al": 28.18, "Hf": 2.24, "Mg": 12.08, "N": 16.03, "O": 39.24, "Si": 2.24}, "method": "One cell of this glass, which learned potentials quenched from the melt and DFT then relaxed. One cell's values scatter about the glass's. Springs kept the hot anions from pairing. So fast a quench leaves more disorder than a real glass has, and the composition may really crystallise or unmix. VASP then calculated the cells in r²SCAN+rVV10 at one k-point, without spin. A cell counts as relaxed if no force is over 0.15 eV/Å. A learned potential proposes how the ions follow a strain or a field, and directions in which it slides are pinned. That can leave one cell's modulus a fifth too high. The moduli are Voigt's averages, an upper bound. Neighbours are counted within 1.32 times the cation's usual distance to its three nearest anions, and their means are over the cations. The mean bond length averages each kind of bond's median. The formation energy is from the elements' crystals and molecules, whose runs had their own cutoff and k-meshes, with no correction. The electrons' responses are plain r²SCAN's. The spectrum is of independent electrons on a finer mesh, with the empty bands raised by HSE06's shift. Tauc's line is fitted where α is 30,000 to 200,000 per cm, and no gap is given where it ends well below the cells' lowest transitions. The index is at 633 nm, from ε∞ in a finite field, with that spectrum's dispersion.", "check_against_measurements": {"summary": "Against measurements on dense films and bulk glasses of oxides and oxynitrides, this method's mean error, and its root-mean-square error in a change, were: density 1% low and 5% (45 cases); Young's modulus 18% low and 21% (29 cases); index 1% high and 3% (34 cases); dielectric constant κ 3% low and 37% (76 cases); Tauc gap 13% low and 23% (31 cases, and 1 with no value). Over amorphous materials of all sorts, they were 1% high and 2% for 50 bond lengths, and 1% high and 13% for 53 coordination numbers. No formation energy or thermal conductivity was compared.", "properties": {"density": {"bar": "met", "least_change_taken_as_resolved": "12%"}, "Young's modulus": {"bar": "missed, with an error in a change of 21% (23% among films), against a bar of 11% and 64% for predicting no change", "least_change_taken_as_resolved": "26%"}, "refractive index": {"bar": "missed, with an error in a change of 4.1% among films, against a bar of 3.5% and 19% for predicting no change", "least_change_taken_as_resolved": "7%"}, "dielectric constant κ": {"bar": "missed, with an error in a change of 37% (45% among films), against a bar of 15% and 90% for predicting no change", "least_change_taken_as_resolved": "57%"}, "Tauc gap": {"bar": "missed, with an error in a change of 23%, against a bar of 9% and 39% for predicting no change", "least_change_taken_as_resolved": "26%"}, "mean bond length": {"bar": "missed, with an error in a change of 2.7% among films, against a bar of 2% and 22% for predicting no change", "least_change_taken_as_resolved": "4%"}, "mean coordination number": {"bar": "missed, with an error in a change of 13% (15% among films), against a bar of 10% and 69% for predicting no change", "least_change_taken_as_resolved": "17%"}}}, "atoms_in_the_cell": {"Al": 28, "Hf": 3, "Mg": 12, "N": 16, "O": 40, "Si": 2}, "density_g_per_cm3": 3.582, "youngs_modulus_gpa": 163.258, "mean_coordination": 4.333, "mean_bond_length_angstrom": 1.911, "formation_energy_ev_per_atom": -2.6, "static_dielectric_constant": 9.712, "refractive_index": 1.823, "tauc_gap_ev": 4.584, "bulk_modulus_gpa": 113.357, "shear_modulus_gpa": 64.787, "electronic_dielectric_constant": 3.238, "hse06_gap_between_levels_at_gamma_ev": 3.75, "failures": [], "structure_from_the_learned_potential": {"cubic_cell_side_angstrom": 10.514, "positions_angstrom": {"Al": [[9.574, 7.902, 8.506], [3.111, 3.223, 3.043], [1.62, 5.429, 1.173], [3.25, 3.752, 9.659], [8.889, 4.94, 7.945], [0.947, 8.805, 0.712], [2.273, 1.919, 7.576], [6.0, 10.418, 3.461], [6.122, 4.818, 6.506], [6.305, 4.477, 9.499], [5.616, 4.339, 3.251], [3.365, 5.285, 5.347], [4.837, 2.451, 0.659], [10.5, 3.809, 2.356], [4.584, 7.328, 7.354], [10.214, 8.944, 5.448], [0.275, 3.143, 9.615], [2.154, 0.852, 10.218], [9.151, 5.53, 0.152], [2.934, 0.053, 2.55], [4.395, 9.422, 0.679], [8.295, 2.113, 3.775], [5.036, 9.822, 5.864], [9.952, 1.272, 5.978], [0.488, 6.441, 6.143], [2.576, 8.157, 4.907], [4.765, 2.416, 5.447], [6.597, 9.338, 8.43]], "Hf": [[8.408, 4.675, 4.619], [9.834, 7.206, 2.74], [2.185, 9.033, 7.904]], "Mg": [[4.879, 7.399, 3.209], [8.8, 9.979, 3.233], [6.564, 6.692, 1.069], [1.303, 5.732, 8.907], [0.568, 3.764, 6.712], [1.676, 0.556, 4.832], [7.391, 7.747, 5.661], [9.969, 0.814, 1.175], [4.818, 1.198, 8.362], [7.795, 3.034, 1.422], [9.39, 0.133, 9.008], [7.3, 1.365, 6.459]], "N": [[7.21, 3.486, 3.37], [2.88, 5.486, 10.356], [4.148, 3.868, 4.463], [1.792, 3.486, 8.549], [9.825, 5.304, 3.294], [0.107, 4.404, 0.529], [5.026, 3.181, 9.492], [2.441, 9.942, 0.845], [7.007, 5.823, 5.317], [9.641, 6.174, 9.047], [9.524, 2.252, 2.42], [2.707, 0.431, 8.561], [6.011, 0.052, 7.206], [3.632, 8.645, 6.4], [4.509, 7.687, 1.122], [5.758, 10.07, 10.057]], "O": [[1.699, 5.115, 5.847], [8.371, 0.698, 0.039], [3.743, 7.641, 8.949], [2.428, 1.599, 3.244], [3.05, 2.247, 0.356], [4.65, 10.41, 2.208], [5.815, 8.883, 4.455], [6.349, 1.711, 1.113], [9.633, 3.386, 8.314], [1.068, 1.915, 6.233], [4.487, 5.62, 6.785], [7.493, 0.641, 4.254], [7.168, 9.933, 2.031], [1.344, 7.114, 7.559], [0.421, 8.897, 9.45], [1.778, 4.255, 2.528], [1.015, 7.122, 1.43], [6.237, 3.049, 6.195], [9.044, 2.658, 5.324], [5.929, 5.916, 2.662], [2.495, 9.548, 3.879], [1.058, 9.698, 6.436], [10.204, 9.428, 1.823], [0.429, 1.399, 10.101], [7.67, 4.484, 0.137], [0.822, 7.617, 4.8], [6.234, 7.863, 7.436], [3.426, 6.741, 4.327], [5.574, 6.021, 9.937], [8.992, 0.692, 7.234], [7.129, 4.808, 7.984], [9.464, 7.897, 6.687], [4.884, 0.776, 4.715], [9.706, 5.177, 6.358], [8.575, 6.858, 1.221], [3.778, 2.123, 6.816], [8.89, 8.298, 4.197], [10.164, 0.095, 4.65], [8.268, 9.001, 8.91], [4.548, 3.5, 2.008]], "Si": [[6.923, 0.233, 0.605], [4.12, 6.712, 10.32]]}}, "structure_relaxed_by_dft": {"cubic_cell_side_angstrom": 10.508, "positions_angstrom": {"Al": [[9.57, 7.898, 8.508], [3.113, 3.224, 3.046], [1.621, 5.422, 1.174], [3.245, 3.751, 9.642], [8.871, 4.941, 7.941], [0.957, 8.788, 0.718], [2.269, 1.928, 7.571], [5.994, 10.414, 3.456], [6.109, 4.816, 6.507], [6.298, 4.481, 9.497], [5.615, 4.339, 3.251], [3.357, 5.279, 5.348], [4.83, 2.456, 0.654], [10.494, 3.807, 2.361], [4.587, 7.328, 7.356], [10.209, 8.938, 5.445], [0.265, 3.146, 9.611], [2.149, 0.85, 10.21], [9.142, 5.53, 0.161], [2.93, 0.057, 2.552], [4.388, 9.418, 0.675], [8.3, 2.111, 3.773], [5.038, 9.817, 5.864], [9.951, 1.268, 5.965], [0.481, 6.432, 6.131], [2.569, 8.152, 4.911], [4.767, 2.416, 5.441], [6.599, 9.33, 8.428]], "Hf": [[8.389, 4.67, 4.617], [9.835, 7.208, 2.745], [2.189, 9.023, 7.907]], "Mg": [[4.88, 7.393, 3.219], [8.796, 9.974, 3.236], [6.56, 6.71, 1.062], [1.296, 5.73, 8.899], [0.546, 3.757, 6.707], [1.696, 0.545, 4.851], [7.379, 7.744, 5.656], [9.974, 0.808, 1.174], [4.82, 1.212, 8.343], [7.79, 3.024, 1.421], [9.38, 0.152, 8.999], [7.301, 1.357, 6.431]], "N": [[7.199, 3.47, 3.366], [2.874, 5.483, 10.343], [4.152, 3.871, 4.465], [1.784, 3.488, 8.541], [9.824, 5.304, 3.29], [0.106, 4.404, 0.533], [5.019, 3.184, 9.481], [2.439, 9.936, 0.846], [6.982, 5.82, 5.302], [9.639, 6.166, 9.044], [9.526, 2.248, 2.42], [2.704, 0.433, 8.551], [6.016, 0.053, 7.204], [3.641, 8.639, 6.395], [4.492, 7.684, 1.129], [5.76, 10.041, 10.053]], "O": [[1.686, 5.098, 5.837], [8.369, 0.701, 0.046], [3.732, 7.652, 8.947], [2.432, 1.601, 3.26], [3.046, 2.245, 0.345], [4.646, 10.406, 2.205], [5.816, 8.877, 4.451], [6.338, 1.708, 1.101], [9.616, 3.387, 8.312], [1.067, 1.911, 6.23], [4.477, 5.618, 6.79], [7.493, 0.64, 4.26], [7.168, 9.928, 2.038], [1.349, 7.103, 7.542], [0.445, 8.867, 9.448], [1.783, 4.253, 2.528], [1.015, 7.111, 1.436], [6.238, 3.049, 6.194], [9.045, 2.66, 5.322], [5.918, 5.912, 2.643], [2.495, 9.537, 3.874], [1.087, 9.676, 6.408], [10.203, 9.418, 1.822], [0.422, 1.399, 10.083], [7.668, 4.476, 0.137], [0.813, 7.606, 4.784], [6.241, 7.853, 7.44], [3.423, 6.736, 4.335], [5.562, 6.02, 9.933], [8.99, 0.677, 7.216], [7.115, 4.818, 7.981], [9.466, 7.899, 6.69], [4.89, 0.778, 4.711], [9.686, 5.183, 6.355], [8.568, 6.859, 1.223], [3.771, 2.127, 6.803], [8.879, 8.293, 4.201], [10.167, 0.09, 4.641], [8.275, 9.004, 8.915], [4.549, 3.495, 2.011]], "Si": [[6.916, 0.226, 0.604], [4.107, 6.712, 10.32]]}}, "run_times": ["melt and quench on the learned potential PET-MAD-S 1.6 (with VASP's single points, to correct its pressure), 6 runs (96 to 101 atoms): 5,374 to 10,813 s each on 4 vCPUs (AMD EPYC).", "r²SCAN+rVV10 relaxation in VASP, 6 runs (96 to 101 atoms): 194 to 459 s each on 16 vCPUs (AMD EPYC, Intel Xeon).", "r²SCAN response to a field in VASP, 4 runs (98 to 101 atoms): 695 to 4,476 s each on 16 vCPUs (AMD EPYC).", "r²SCAN+rVV10 force constants in VASP, 4 runs (98 to 101 atoms): 420 to 721 s each on 16 vCPUs (AMD EPYC).", "r²SCAN+rVV10 elastic constants in VASP, 5 runs (96 to 101 atoms): 513 to 756 s each on 16 vCPUs (AMD EPYC, Intel Xeon).", "HSE06 levels in VASP, 4 runs (98 to 101 atoms): 77 to 143 s each on 16 vCPUs (AMD EPYC, Intel Xeon).", "r²SCAN optical spectrum in VASP, 4 runs (98 to 101 atoms): 317 to 679 s each on 16 vCPUs (AMD EPYC).", "r²SCAN+rVV10 elastic constants in VASP, with no result: 838 s on 16 vCPUs (AMD EPYC)."]}